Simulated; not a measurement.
{"property": "core-level binding energies and their shifts (XPS)", "surface": "W(110), with half a layer of O in threefold hollows (2×1)", "species": "What this step leaves on the surface.", "step": "Dissociative adsorption, on W(110), with half a layer of O in threefold hollows (2×1): H₂ dissociates at a bond to H", "equation": "H₂ → H* + H*", "notation": "A star marks what is bound to the surface.", "molecules": ["H₂, hydrogen"], "structure_from": "r²SCAN+rVV10 in our DFT code relaxed it, after a search with a learned potential. In that functional the step's energy is -1.10 eV, where a negative one is downhill. That doesn't show that the step occurs, and the product may have lower forms.", "series": ["Core levels after a step on several surfaces: H₂ dissociates at a bond to H, changing the surface", "Core levels after a step on W(110), with half a layer of O in threefold hollows (2×1): HY dissociates at a bond to H, changing the molecule HY"], "slab": "The slab was cut from the bulk crystal, with 4 atomic layers. The lowest 2 are held at the bulk's places. Here its cell has 64 W, 8 O and 2 H in all, on 1.13 nm², which makes 0.88 of the added species per nm².", "definition": "A binding energy is the energy that takes one electron out of that atom's core shell, with the other electrons relaxed and the nuclei held, as in the main line of an X-ray photoelectron spectrum (XPS). It counts from the Fermi level. For a shift from a gas, the clean face's work function is added. A shift is this line less the other, so that a positive one is a higher binding energy. Its initial-state part is the change in the depth of the shell's Kohn–Sham level without a hole, and its final-state part is the rest, which is negative where the hole is better screened. Satellites, multiplets and vibrations are left out.", "method": "Plane-wave PAW DFT in VASP 6.6.1, in r²SCAN, RPBE and PBEsol, all on that one structure, with a cutoff of 450 eV, real-space projectors, Gaussian smearing of 0.15 eV, a Γ-centred 3×3 mesh, and the Coulomb kernel cut off across the vacuum. The PAW files are W_sv_GW, O and H. Each energy is the difference of two self-consistent total energies, with and without the hole (ΔSCF). The hole is spherical and has no spin, and the rest of the core is frozen. The runs have no spin. The electron goes to the Fermi level. Our own classical correction, for a charge and its mirror image with the calculated dipole, takes out the repulsion of the hole's periodic images. Charges are Bader's, from critic2, and count the hole's own. They're only a rough guide to a shift, since a hole makes its atom's basin swell, and the border between two atoms of one element moves easily. So a species' gain of Bader electrons overstates what the hole draws from the slab, most of all where its atom is bonded to the surface. A bond here is a distance within about 0.4 Å of the sum of two covalent radii.", "scale": "The calculation gives only differences, so each functional is made to match one measured line of each element, which no shift depends on: W 4f7/2 at 31.4 eV from the Fermi level in tungsten (as given by the X-Ray Data Booklet).", "known_errors": "Our lab check was on faces of metals, clean and with atoms or small molecules. r²SCAN missed 19 measured shifts of the substrate's own top atoms by 0.07 eV on average, or 20% of their mean size (RPBE by 0.06 eV and PBEsol by 0.06 eV), and by 0.1 at most, and had the right sign in 15 of the 15 of 0.2 eV or more. It missed 34 binding energies by 0.20 eV on average, or 0.05% (RPBE by 0.26 eV and PBEsol by 0.27 eV), and by 0.7 at most. In a change of those from one species or surface to another it missed by 0.29 eV, or 23% of the changes' mean size. That met our own marks. It had no case like this one, with such a species on this sort of substrate, so these values' errors may be larger. On the molecules by which we chose the PAW files, r²SCAN's shifts differed on average from those of all-electron PySCF, whose whole core relaxes, by 0.07 eV for W (1%; 4 molecules; 0.03 eV in the final-state part alone). In tests on Al, Cu or Ru, a line moved by 0.02 eV on average and 0.07 at most with the holes twice as far apart, at the same coverage (6 holes, in PBEsol); by 0.01 eV on average and 0.02 at most with a finer k-mesh (6 holes, in PBEsol); by 0.04 eV on average and 0.14 at most with a cutoff of 600 eV and exact projectors (6 holes, in r²SCAN). At the top of a tall species the holes' distance moved one by 0.11 eV. No thicker slab of a metal was tested. No shift of a surface species from a free molecule was checked against measurements, and such a one also has the error of the face's vacuum level. The lines are for this coverage, and include the field of the species in the other cells. In three PBEsol tests outside metals, a quarter of the coverage moved a line by 0.14 to 0.37 eV, or 14 to 27% of the species' change to the vacuum level. A line also depends on its structure: bonds 0.02 Å shorter moved one molecule's Hf 4f by 0.22 eV.", "substrate": {"about": "Its own lines are of a hole in a supercell of 64 atoms of the bulk crystal, at the slab's calculated lattice. The scales' crystals have lattices of their own, so even a pure metal's line can differ a little from the one that sets its scale.", "binding_energy_eV": {"W 4f7/2": {"r²SCAN": 31.39, "RPBE": 31.39, "PBEsol": 31.39}}, "clean_face's_work_function_eV": {"r²SCAN": 5.08, "RPBE": 4.87, "PBEsol": 5.15}, "work_function_with_the_species_in_r²SCAN_eV": 5.23}, "lines": [{"line": "W 4f7/2", "atom": "W1", "which_is": "surface W bonded to 2 H, O and 10 W", "atoms_like_it_with_itself": 1, "bond_lengths_ang": {"H": [1.85, 2.07], "O": [2.08], "W": "2.67 to 3.23"}, "height_over_the_clean_face's_outermost_heavy_atom_ang": -1.2, "binding_energy_eV": {"r²SCAN": 31.63, "RPBE": 31.61, "PBEsol": 31.59}, "shifts": [{"from": "the substrate's own line", "eV": {"r²SCAN": 0.24, "RPBE": 0.22, "PBEsol": 0.2}, "initial-state_part_in_r²SCAN_eV": 0.38, "final-state_part_in_r²SCAN_eV": -0.14}], "in_r²SCAN": {"bader_charge_without_and_with_the_hole_e": [0.65, 0.09], "correction_for_the_hole's_images_already_included_eV": 0.0}}, {"line": "W 4f7/2", "atom": "W2", "which_is": "surface W bonded to 2 O, H and 10 W", "atoms_like_it_with_itself": 2, "bond_lengths_ang": {"O": [2.03, 2.09], "H": [2.11], "W": "2.66 to 3.21"}, "height_over_the_clean_face's_outermost_heavy_atom_ang": -1.2, "binding_energy_eV": {"r²SCAN": 31.81, "RPBE": 31.77, "PBEsol": 31.76}, "shifts": [{"from": "the substrate's own line", "eV": {"r²SCAN": 0.42, "RPBE": 0.38, "PBEsol": 0.37}, "initial-state_part_in_r²SCAN_eV": 0.55, "final-state_part_in_r²SCAN_eV": -0.13}], "in_r²SCAN": {"bader_charge_without_and_with_the_hole_e": [0.76, 0.2], "correction_for_the_hole's_images_already_included_eV": 0.0}}, {"line": "W 4f7/2", "atom": "W3", "which_is": "surface W bonded to H, O and 10 W", "atoms_like_it_with_itself": 2, "bond_lengths_ang": {"H": [1.86], "O": [2.06], "W": "2.66 to 3.21"}, "height_over_the_clean_face's_outermost_heavy_atom_ang": -1.2, "binding_energy_eV": {"r²SCAN": 31.57, "RPBE": 31.54, "PBEsol": 31.53}, "shifts": [{"from": "the substrate's own line", "eV": {"r²SCAN": 0.18, "RPBE": 0.15, "PBEsol": 0.14}, "initial-state_part_in_r²SCAN_eV": 0.3, "final-state_part_in_r²SCAN_eV": -0.12}], "in_r²SCAN": {"bader_charge_without_and_with_the_hole_e": [0.55, -0.01], "correction_for_the_hole's_images_already_included_eV": 0.0}}], "agreement_of_the_functionals": {"shifts_whose_sign_they_agree_on": 3, "shifts_whose_sign_they_disagree_on": 0, "their_mean_span": "0.04 eV, or 15% of the shifts' mean size"}, "clean_face's_top_atoms'_binding_energies_in_r²SCAN_eV": ["W bonded to 2 O and 10 W, 1.1 Å deep: 31.77", "W bonded to O and 10 W, 1.2 Å deep: 31.50", "W bonded to 14 W, 3.4 Å deep: 31.40"], "structure": {"about": "In Å, with z along the outward normal. The atoms with lines are numbered, and the rest of the species and the slab's nearest atoms follow.", "cell_ang": [[10.951, 0.0, 0.0], [-3.65, 10.325, 0.0], [0.0, 0.0, 18.0]], "atoms": ["W1 0.00 0.00 0.00", "W2 -1.73 -2.70 0.01", "W3 0.92 -2.60 -0.01", "H -1.16 0.87 1.15", "H -0.24 -1.71 1.14", "O -3.11 -1.78 1.18", "O 2.40 -1.77 1.17", "O 1.51 0.82 1.18", "O -2.21 -4.37 1.17", "W -2.66 -0.11 0.00", "W 1.92 -1.38 -2.19", "W -2.64 -3.96 -2.20", "W 1.02 1.20 -2.19", "W 1.84 -5.17 -0.02", "W -0.82 -1.38 -2.23", "W 0.10 -3.96 -2.23", "W -0.79 -5.27 0.02", "W -0.91 2.58 -0.02", "W -4.55 -2.58 -0.04", "W 3.77 -2.70 0.01", "W 2.86 -0.11 0.01", "W -1.73 1.21 -2.23", "W -3.64 -5.16 -0.04", "W 1.94 2.46 0.02", "O 3.26 -4.35 1.16", "W -3.55 -1.38 -2.21", "W 2.84 -3.96 -2.19"]}, "run_times": ["the ground state of a slab in VASP, in PBEsol and then RPBE and then r²SCAN (74 atoms): 3,705 s on 16 vCPUs (Intel Xeon).", "a core hole of a slab in VASP, in PBEsol and then RPBE and then r²SCAN, 3 runs (74 atoms): 5,077 to 6,399 s each on 16 vCPUs (Intel Xeon)."]}